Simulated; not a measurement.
{"property": "capture of carriers at a defect's level", "host": "wurtzite AlN", "formula": "AlN", "space_group": "P6_3mc", "defect": "Be on a site of Al next to a vacancy of Al", "symbol": "Be_Al–v_Al", "level": "(+2/+1)", "series": ["Capture at the levels of Be_Al–v_Al in wurtzite AlN", "Capture at the (+2/+1) level of Be_Al in wurtzite AlN, alone and with a neighbouring defect", "Capture at the (+2/+1) level of v_Al in wurtzite AlN, alone and with a neighbouring defect"], "method": "Every value is calculated by DFT, and not measured, in our plane-wave PAW DFT code. Each is under its method's name: the screened hybrid HSE06; DD-r²SCAN, which is r²SCAN with a share of 1/ε∞ = 0.236 of unscreened exact exchange; the middle-range hybrid HISS; or plain r²SCAN, whose gap is too narrow. The cell has 160 sites, on r²SCAN's lattice, with one mean-value k-point and smooth cutoffs centred on 480 eV (HSE06 and HISS) and 510 eV (DD-r²SCAN and r²SCAN). Each charge's start came from a search of many sites, shapes and spins in r²SCAN and HSE06, on an earlier build. HSE06 relaxed those starts. To find two states that a downhill path joins, one charge's structure is then given the other charge and relaxed. Each method relaxed both states at those spins, and followed each along the line through the minima, with closed shells kept unpolarised. Lower electronic states were searched for at both minima's structures, and not at the other points. The points take a looser SCF tolerance than the default, which moved a test's energy by under 0.2 meV. Where the carrier leaves its orbital on the defect, the difference of the two curves is extended as a straight line. Levels have Kumagai and Oba's correction (Phys. Rev. B 89, 195205), and count from that method's own band edges. The ions beyond the cell are added, as a second vibration that a point charge displaces, to the relaxation energies, Huang–Rhys factors, light, barriers and cross-sections. Cross-sections follow Alkauskas, Yan and Van de Walle (Phys. Rev. B 90, 075202), on each method's anharmonic curves. All take HSE06's electron–phonon coupling with the bands within 26 meV of the edge, uncorrected for the cell's charge, and a point charge's Sommerfeld factor at HSE06's harmonic mean mass. That analysis is by our own code. There is no spin–orbit coupling, dispersion term, vibrational entropy or narrowing of the gap by vibrations.", "lab_check": {"result": "This kind missed most of the marks that were set before it was compared with measurements. Only its levels passed. The figures are HSE06's, mostly for Si, Ge and GaN, and no gate oxide or silicon nitride was checked.", "levels": "Passed in HSE06 and DD-r²SCAN, and missed in the other two. 55 of 57 were found, and missed by 0.13 eV on average (10% of the gap), and by up to 0.67. DD-r²SCAN's missed by 0.13, HISS's by 0.18 and r²SCAN's by 0.28. Differences within a host missed by 0.14 eV, which is 90% of their mean size, though those over 0.2 eV had the right sign in 93% of pairs. The only three in oxides (Ga₂O₃ and ZnO) were all about 0.4 eV too shallow (34 to 71% of their depth). HSE06's gaps of GaN and AlN are 8% too narrow, and the other hybrids' 5 to 16% too wide. Oxides' gaps may be further off.", "relaxation_energies": "Missed. 20 were too large by 0.17 eV on average (53% of the measured mean), as an offset and not a factor, and the other hybrids' were larger still. In GaN about 0.07 eV of that comes from how the measured ones are defined. Changes within a host were good to 28%, and those over 0.1 eV had the right sign in 96% of pairs. Ten phonon energies were 37% too low, largely as they leave out the ions beyond the cell.", "light": "Missed. All 16 energies were too low, by 0.45 eV on average (17%; DD-r²SCAN's missed by 12% and HISS's by 11%) and by up to 1.3 in ZnO, though changes over 0.2 eV within a host all had the right sign. Ten widths in GaN were within 11% on average, but their order was unreliable.", "cross_sections": "Missed badly. 30 of 44 got a value. The 16 that release under three times their relaxation energy were off by a median factor of 10, and by up to 10⁵. The other 14 were off by a median factor of about 6,000, and by up to 10¹⁰ or more, nearly all too low, as were all 7 at attractive centres.", "barriers": "Missed. The cross-sections' own had a value for only 11, which missed by 0.02 eV on average, or as much as their size. Of the 16 classical barriers on the curves, 8 were under 0.1 eV, and the rest were 0.12 to 2.3 eV. So a high barrier or a small cross-section here doesn't show that the real capture is slow."}, "known_error": "A random sample, of 69 levels of 25 defects, was repeated in HSE06 in a cell about twice as large, at one k-point. In gaps over 2 eV the levels moved by 0.3% of the gap on average, the relaxation energies by 1.5% of their mean and the barriers by 5% of theirs. In narrower gaps those were 1.3%, 7% and 27%, the last mostly in a few cases. Cross-sections typically moved under twofold, but at worst by over 10⁵ (in Ge). By the later, fuller set of those repeats, about one in nine distances between the minima, and one in seven Huang–Rhys factors, moved by 10% or more. Searching 26 crossings in all coordinates changed their barriers by about 20% of their mean, and lowered 5 by over 0.1 eV. In a small cell, VASP's HSE06 repeated 172 sums of the two relaxation energies to 0.3% of their mean in the wider gaps, and to 0.5% in the narrower. In one more it ended in another electronic state, and was 55% higher. A barrier that rests on an extended curve is rough. Searching 61 defects again, with three times the random moves, found a lower state at 7 of their 183 stable charges (4%).", "definitions": "Q is the mass-weighted distance along the straight line from the higher charge's minimum (x = 0) to the lower's (x = 1). A charge's relaxation energy is its energy at the other's structure above its own minimum. Its phonon energy is from the cell's curvature along Q about that minimum, and its Huang–Rhys factor counts the phonons in its relaxation. A barrier on the curves is the least classical energy at which the two states meet, with the carrier at its band's edge. Tunnelling or a crossing off the line can make a real activation energy far lower, and a repulsive centre's field adds to it. Marcus's is (released − λ)²/4λ, for the mean relaxation energy λ, where the two are within twofold. A capture is inverted if it releases more than the final charge's relaxation energy. Light's energies are vertical ones, between the level and that band's edge. They're given where they lie in the gap and both charges keep the carrier on the defect, and don't show that it glows. A width is at half height, for a Gaussian. It takes one vibration along the line for all those in the cell, and so is narrower than they would give wherever soft and stiff ones both take part. A cross-section is for direct capture by many phonons alone, into one final structure, and is the coefficient over √(3kT/m), with the density-of-states mass. It leaves out capture through excited or hydrogen-like states, other vibrations, Auger capture and light, so a real one can be far larger. The carrier is taken to be in its band, though many oxides trap holes by themselves. A host's atom between the sites, with an empty site beside it, has sometimes just swung aside by about 1 Å, with its bonds whole. A small v is a vacancy.", "notes_with_values_in_HSE06_unless_they_name_another_method": ["Some of these results are doubtful; see the notes after them."], "band_gap_eV": {"HSE06": 5.59, "DD-r²SCAN": 6.65, "HISS": 6.62, "r²SCAN": 4.91}, "level_above_valence_band_eV": {"HSE06": 0.84, "DD-r²SCAN": 1.42, "HISS": 1.38, "r²SCAN": 0.26}, "distance_between_the_minima_u½Å": {"HSE06": 1.15, "DD-r²SCAN": 1.14, "HISS": 1.14, "r²SCAN": 1.04}, "longest_move_of_an_atom_Å": {"HSE06": 0.12, "DD-r²SCAN": 0.11, "HISS": 0.11, "r²SCAN": 0.11}, "part_of_each_relaxation_energy_from_ions_beyond_the_cell_eV": 0.2, "states": [{"charge": 2, "net_spin_μB": 2, "structure_in_HSE06": "One N lies between the sites, with 1 N at 1.26 Å and 2 Al at 2.03 Å. One Be lies 0.49 Å from a 4-fold site of Al, with 3 N at 1.69 to 1.70 Å. A 4-fold site of Al is empty, 1.62 Å from the N and 3.51 Å from the Be. A 4-fold site of N is empty, 1.05 Å from the N and 2.37 Å from the Be. The two empty sites are 1.89 Å apart. Those two atoms are 3.41 Å apart. Of the host's other atoms, these have drawn apart: Al–N from 1.89 to 3.24 Å.", "relaxation_energy_eV": {"HSE06": 0.77, "DD-r²SCAN": 0.84, "HISS": 0.89, "r²SCAN": 0.57}, "phonon_energy_meV": {"HSE06": 60, "DD-r²SCAN": 63, "HISS": 66, "r²SCAN": 54}, "Huang_Rhys_factor": {"HSE06": 11.0, "DD-r²SCAN": 12.0, "HISS": 12.0, "r²SCAN": 8.5}}, {"charge": 1, "net_spin_μB": 1, "structure_in_HSE06": "One N lies between the sites, with 1 N at 1.25 Å and 2 Al at 2.02 to 2.03 Å. One N lies between the sites, with 1 N at 1.25 Å and 2 Al at 2.02 to 2.03 Å. One Be lies 0.48 Å from a 4-fold site of Al, with 3 N at 1.69 to 1.70 Å. A 4-fold site of Al is empty, 1.64 Å from the N, 1.67 Å from the N and 3.50 Å from the Be. A 4-fold site of N is empty, 2.20 Å from the N, 1.00 Å from the N and 5.22 Å from the Be. A 4-fold site of N is empty, 1.07 Å from the N, 2.26 Å from the N and 2.37 Å from the Be.", "relaxation_energy_eV": {"HSE06": 0.69, "DD-r²SCAN": 0.81, "HISS": 0.88, "r²SCAN": 0.56}, "phonon_energy_meV": {"HSE06": 60, "DD-r²SCAN": 66, "HISS": 69, "r²SCAN": 54}, "Huang_Rhys_factor": {"HSE06": 9.8, "DD-r²SCAN": 11.0, "HISS": 12.0, "r²SCAN": 8.5}}], "electron_capture": {"reaction": "Be_Al–v_Al(+2) + e⁻ → Be_Al–v_Al(+1)", "centre": "attractive", "energy_released_eV": {"HSE06": 4.75, "DD-r²SCAN": 5.22, "HISS": 5.24, "r²SCAN": 4.64}, "barrier_rests_on_an_extended_curve_in": "HSE06, DD-r²SCAN, HISS and r²SCAN", "barrier_on_the_curves_eV": {"HSE06": "over 2.5", "DD-r²SCAN": "over 2.5", "HISS": "over 2.5", "r²SCAN": "over 2.5"}, "Marcus's_barrier_eV": {"HSE06": "over 2.5", "DD-r²SCAN": "over 2.5", "HISS": "over 2.5", "r²SCAN": "over 2.5"}, "emitted_light_eV": {"HSE06": 4.06, "DD-r²SCAN": 4.42, "HISS": 4.35, "r²SCAN": 4.08}, "its_width_at_0_K_eV": {"HSE06": 0.48, "DD-r²SCAN": 0.54, "HISS": 0.59, "r²SCAN": 0.48}, "absorbed_light_that_frees_the_carrier_eV": {"HSE06": 5.52, "DD-r²SCAN": 6.06, "HISS": 6.12}, "doubts_on_the_cross_section": "In HSE06 the capture releases over three times its relaxation energy, where one vibration gives far too little, and other routes usually take over. An attractive centre often captures much faster through its hydrogen-like states.", "direct_multiphonon_cross_section_at_300_K_cm²": {"HSE06": "under 1e-24", "DD-r²SCAN": "under 1e-24", "HISS": "under 1e-24", "r²SCAN": "under 1e-24"}, "in_HSE06": {"coupling_eV_per_u½Å": 0.0007, "coupling_taken_at": "Be_Al–v_Al(+1)", "Sommerfeld_factor_at_300_K": 22.0}}, "hole_capture": {"reaction": "Be_Al–v_Al(+1) + h⁺ → Be_Al–v_Al(+2)", "centre": "repulsive", "energy_released_eV": {"HSE06": 0.84, "DD-r²SCAN": 1.42, "HISS": 1.38, "r²SCAN": 0.26}, "barrier_rests_on_an_extended_curve_in": "HSE06", "barrier_on_the_curves_eV": {"HSE06": 0.0, "DD-r²SCAN": 0.11, "HISS": 0.07, "r²SCAN": 0.04}, "Marcus's_barrier_eV": {"HSE06": 0.0, "DD-r²SCAN": 0.11, "HISS": 0.07, "r²SCAN": 0.04}, "emitted_light_eV": {"HSE06": 0.08, "DD-r²SCAN": 0.59, "HISS": 0.49}, "absorbed_light_that_frees_the_carrier_eV": {"HSE06": 1.53, "DD-r²SCAN": 2.23, "HISS": 2.26, "r²SCAN": 0.82}, "direct_multiphonon_cross_section_at_300_K_cm²": {"HSE06": 4.5e-18, "DD-r²SCAN": 7.1e-19, "HISS": 1.3e-18, "r²SCAN": 1.1e-18}, "its_range_among_the_hybrids_in_decades": 0.8, "in_HSE06": {"coupling_eV_per_u½Å": 0.034, "coupling_taken_at": "Be_Al–v_Al(+2)", "Sommerfeld_factor_at_300_K": 0.0011, "coefficient_at_300_K_cm³_per_s": 4.2e-11, "cross_section_cm²": {"150 K": 6e-19, "450 K": 1.1e-17}, "its_activation_energy_near_300_K_eV": 0.06}}, "agreement_between_methods": {"the_level_lies": {"in the gap's lower half": "HSE06, DD-r²SCAN, HISS and r²SCAN"}, "the_lower_barrier_on_the_curves_is": {"the hole's": "HSE06, DD-r²SCAN, HISS and r²SCAN"}, "the_electron's_capture_is": {"inverted": "HSE06, DD-r²SCAN, HISS and r²SCAN"}, "the_hole's_capture_is": {"inverted": "HSE06, DD-r²SCAN and HISS", "not inverted": "r²SCAN"}, "range_of_λ_among_the_hybrids_as_percent_of_its_mean": 19}, "atoms_in_HSE06": {"orbital_that_takes_the_carrier": "By Löwdin's projections at x = 0.5 and one k-point, which can make like atoms differ, it has 61% on N7 (mostly p) and 10% on N6 (mostly p), and 3% on the half of the atoms that is furthest from the defect.", "bonds_and_near_distances_that_change_most_Å_from_+2_to_+1": ["N7–N6 3.495 → 3.387", "Al4–N7 1.887 → 1.811", "N7–N2 3.323 → 3.248", "Al5–N7 1.881 → 1.807", "N7–N1 3.313 → 3.241", "N7–Al3 1.891 → 1.820", "Al6–N11 1.898 → 1.938", "Al3–N9 1.906 → 1.942", "Al3–N8 1.882 → 1.917"], "shortest_distances_between_a_vacancy's_neighbours_Å": ["N–N 1.26 → 1.25 (3.11 in the perfect crystal)", "N–N 3.31 → 3.24 (3.07 in the perfect crystal)", "N–N 3.32 → 3.25 (3.07 in the perfect crystal)", "N–N 3.32 → 3.33 (3.11 in the perfect crystal)", "N–N 3.33 → 3.34 (3.11 in the perfect crystal)", "N–N 3.49 → 3.39 (3.07 in the perfect crystal)"], "columns": "atom | place at x = 0, in Å from the defect's middle | move to x = 1, in Å | moments at x = 0 and 1, in μB | Bader charges likewise", "nearest_atoms": ["Be1 | -0.43 -2.16 0.50 | 0.01 0.01 0.01 | 0.00 0.00 | 1.71 1.71", "N1 | -0.25 1.09 -0.55 | -0.01 0.01 -0.02 | 0.01 0.00 | -0.86 -0.86", "N2 | 0.39 2.17 -0.55 | -0.02 0.01 -0.02 | 0.01 0.00 | -0.91 -0.91", "N3 | -1.90 -2.58 -0.22 | 0.00 0.00 0.00 | 0.00 0.00 | -2.48 -2.49", "N4 | 1.04 -2.60 -0.22 | 0.00 0.00 0.00 | 0.00 0.00 | -2.48 -2.49", "N5 | -0.44 -1.73 2.14 | 0.00 0.00 0.01 | 0.00 0.00 | -2.48 -2.49", "Al1 | -0.36 0.14 -2.34 | 0.00 0.00 0.00 | 0.00 0.00 | 2.47 2.47", "Al2 | -2.07 1.14 0.36 | 0.01 0.00 0.01 | 0.00 0.00 | 2.47 2.47", "N6 | 2.87 -0.03 -0.38 | -0.01 0.00 0.01 | 0.74 0.71 | -1.74 -1.77", "N7 | 1.12 0.98 2.47 | 0.01 0.00 -0.12 | 0.72 0.06 | -1.76 -2.37", "N8 | -1.98 0.99 2.21 | 0.00 0.00 0.00 | 0.00 0.00 | -2.48 -2.48", "Al3 | -0.48 0.02 2.79 | 0.09 0.05 -0.03 | 0.03 0.00 | 2.48 2.48", "Al4 | 2.72 0.05 2.83 | -0.08 0.05 -0.02 | 0.03 0.00 | 2.48 2.48", "Al5 | 1.10 2.82 2.85 | 0.01 -0.09 -0.03 | 0.03 0.00 | 2.49 2.48", "N9 | -0.45 0.08 4.70 | -0.01 -0.01 0.01 | 0.04 0.00 | -2.45 -2.48", "N10 | 2.67 0.09 4.72 | 0.02 -0.01 0.01 | 0.04 0.00 | -2.45 -2.48", "Al6 | 1.11 0.99 5.29 | 0.00 0.00 -0.06 | 0.01 0.00 | 2.48 2.48", "N11 | 1.10 1.00 7.19 | 0.00 0.00 -0.02 | 0.00 0.00 | -2.48 -2.48"]}, "curves_in_HSE06": {"columns": "x | Q in u½Å | the cell's energy in eV above its own minimum, of Be_Al–v_Al(+2) | of Be_Al–v_Al(+1). Brackets mark a point that the curve leaves out, as one charge's electrons are changing their state there or before it, and a dash one that wasn't obtained.", "points": ["-2.20 | -2.53 | 2.589 | –", "-1.60 | -1.83 | 1.392 | –", "-1.04 | -1.19 | 0.595 | (1.562)", "-0.50 | -0.57 | 0.138 | 0.934", "0.00 | 0.00 | 0.000 | 0.488", "0.25 | 0.29 | 0.035 | 0.293", "0.50 | 0.57 | 0.142 | 0.136", "0.75 | 0.86 | 0.320 | 0.035", "1.00 | 1.15 | 0.567 | 0.000", "1.50 | 1.72 | (1.254) | 0.150", "2.00 | 2.29 | (1.901) | 0.607", "2.51 | 2.88 | – | 1.404", "3.04 | 3.49 | – | 2.602"]}, "repeats": {"HSE06_in_72_sites_at_one_k_point": {"level_above_valence_band_eV": 0.65, "distance_u½Å": 1.15, "relaxation_energies_eV": [0.8, 0.74], "barriers_eV": {"electron": "over 2.5", "hole": 0.01}, "sum_of_that_cell's_own_two_relaxation_energies_at_those_structures_eV": {"HSE06 in our DFT code": 1.014, "HSE06 in VASP 6.6.1, at 600 eV": 1.007, "the RPA on HSE06's orbitals, in our DFT code, for which one k-point is rough, above all in a narrow gap": 0.887}}, "HSE06_in_320_sites_at_one_k_point": {"level_above_valence_band_eV": 0.9, "distance_u½Å": 1.2, "relaxation_energies_eV": [0.76, 0.68], "barriers_eV": {"electron": "over 2.5", "hole": 0.01}, "cross_sections_at_300_K_cm²": {"electron": "under 1e-24", "hole": 2.8e-18}}}, "host_crystal": {"primitive_cell_Å": ["3.1071 0.0000 0.0000", "-1.5536 2.6908 0.0000", "0.0000 0.0000 4.9789"], "supercell_matrix": [[-4, 0, 0], [1, -2, 2], [2, 5, 0]], "nearest_image_Å": 12.4, "means_over_directions_in_r²SCAN": {"optical_permittivity": 4.24, "static_permittivity": 8.23, "mean_longitudinal_optical_phonon_meV": 113}, "masses_of_one_band_and_valley_in_HSE06": {"electron": {"density_of_states": 0.3, "harmonic_mean": 0.3}, "hole": {"density_of_states": 1.6, "harmonic_mean": 0.64}}}, "notes_on_the_results": {"notes_with_values_in_HSE06_unless_they_name_another_method": ["The search for starts, in HSE06 or r²SCAN, met a state well under its own lowest Be_Al–v_Al(+2), at this charge or another, in which the host had rearranged further or another defect had formed. That state wasn't taken as a start.", "The search for starts, in HSE06 or r²SCAN, met a state well under its own lowest Be_Al–v_Al(+1), at this charge or another, in which the host had rearranged further or another defect had formed. That state wasn't taken as a start.", "In HSE06 the carrier moves to other atoms on the way to the conduction band, and the curves follow it. Its first orbital might give a lower barrier."]}, "run_times": ["HSE06 relaxation and search for lower electronic states in our DFT code, 3 runs (159 atoms): 23 to 26 s each on one H200.", "HSE06 in our DFT code: both charges' relaxations, the points of both curves, and the searches for lower electronic states, 3 runs (71 to 319 atoms): 74 to 318 s each on one H200.", "HSE06 relaxation of the perfect supercell, and band edges in the primitive cell, in our DFT code, 3 runs (72 to 320 atoms): 11 to 24 s each on one H200.", "HSE06 electron–phonon couplings with the band edges in our DFT code, 2 runs (159 to 319 atoms): 97 to 321 s each on one H200.", "DD-r²SCAN in our DFT code: both charges' relaxations, the points of both curves, and the searches for lower electronic states (159 atoms): 199 s on one H200.", "DD-r²SCAN relaxation of the perfect supercell, and band edges in the primitive cell, in our DFT code (160 atoms): 17 s on one H200.", "HISS in our DFT code: both charges' relaxations, the points of both curves, and the searches for lower electronic states (159 atoms): 182 s on one H200.", "HISS relaxation of the perfect supercell, and band edges in the primitive cell, in our DFT code (160 atoms): 34 s on one H200.", "r²SCAN in our DFT code: both charges' relaxations, the points of both curves, and the searches for lower electronic states (159 atoms): 602 s on 32 vCPUs (AMD EPYC).", "r²SCAN relaxation of the perfect supercell, and band edges in the primitive cell, in our DFT code (160 atoms): 12 s on one H200.", "two points in the RPA on HSE06's orbitals in our DFT code, in the small cell, 2 runs (71 atoms): 116 to 131 s each on one H200."]}